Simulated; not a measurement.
{"material": "amorphous Mg₀.₅Si₀.₅O₁.₂₉N₀.₁₄ on GaN", "family": "amorphous insulators on GaN and silicon carbide", "design": {"channel": "GaN", "host": "Mg", "guest": "Si", "share": 0.5, "nitrogen": 0.1}, "what": "one periodic stack of amorphous Mg₀.₅Si₀.₅O₁.₂₉N₀.₁₄ and GaN(0001), with two interfaces", "formula": "Ga120Mg27H18N128O78Si27", "method": "Quenched from the melt with the learned potential PET-MAD, and partly relaxed in r²SCAN with the channel's inner planes held. The barriers use this stack's line-up, HSE06 edges for the channel, and dielectric-dependent PBE0 edges for the vibrating glass. The channel is two mirrored halves, whose backs are capped with hydrogen and face each other across a gap.", "check_against_measurements": {"summary": "Barriers for holes were compared with 18 photoemission values from three groups, mostly of simple oxides on GaN. A change of insulator within one group's values was 0.63 eV off, against 1.03 eV for predicting no change, but among the metal oxides alone it was hardly better than predicting no change. Barriers for electrons failed the same check (1.6 eV off, no better than no change), and oxynitrides, the interface's own dipole and the other properties are unchecked.", "properties": {"barrier for holes": {"bar": "missed, with an error in a change of 0.63 eV, where 0.5 was allowed and predicting no change gives 1.03", "least_change_taken_as_resolved": "0.65 eV"}}, "failed": {"barrier for electrons": "an error in a change of 1.63 eV, against a bar of 0.50 and 1.60 for predicting no change"}}, "known_limit": "Against 12 measured cases on GaN and SiC, ten of this method's conduction edges were within about 0.8 eV, as often high as low. MgO's was about 3 eV too low, and that of an oxide of Al and Ti 1.5 eV too high. So a change in the barrier for electrons between insulators was no better than predicting none.", "caveats": ["By our own rule, a cell is partly crystallised if its cations' strongest Bragg peak is over half a perfect crystal's. Glassy ones have 0.15 to 0.4 of it, and some lie between.", "The hybrid's gaps of these glasses can miss those of real films by about 2 eV either way. Silica's is 9.9 eV against a measured 8.9 (Afanas'ev and Stesmans, 2000), and MgO's barriers on GaN are 2.3 eV for holes and 0.1 for electrons, against a measured 1.2 and 2.8 (Supardan and colleagues, 2019)."], "why_null": "On GaN, this method put the conduction edge about 3 eV too low for MgO, and 1.5 eV too high for an oxide of Al and Ti, so it gives no barrier for electrons for insulators like those.", "against_photoemission": "This very pair wasn't compared. In the check's MgO on GaN, the insulator's conduction edge over the channel's valence edge is 2.91 eV below one group's measured value, and the barrier for holes is 1.12 eV above one group's measured value. In the check's SiO₂ on GaN, the barrier for holes is within 0.1 eV of the median of 2 series of measurements (whose values span 1.2 eV). Nitrogen moves the valence edge, and this design may miss by another amount.", "quench_ps": 13.8, "partly_crystallised": false, "strongest_bragg_peak_of_the_cations": 0.218, "barriers_ev": {"electrons": null, "holes": 1.183}, "r2scan_gap_at_one_k_point_ev": 1.624, "largest_force_left_ev_angstrom": 0.076, "structure_from_learned_potential": {"lattice_angstrom": [[9.567, 5.524, 0.0], [-9.567, 5.524, 0.0], [0.0, 0.0, 46.57]], "sites_fractional": [["Ga", 0.0018, 0.4995, 0.5985], ["Ga", 0.1678, 0.8311, 0.6008], ["Ga", 0.0002, 0.9992, 0.6015], ["Ga", 0.1677, 0.332, 0.6033], ["Ga", 0.3353, 0.6625, 0.6024], ["Ga", 0.3262, 0.16, 0.6012], ["Ga", 0.5, 0.495, 0.6032], ["Ga", 0.666, 0.8289, 0.6016], ["Ga", 0.4981, 0.9922, 0.6025], ["Ga", 0.6655, 0.3253, 0.6017], ["Ga", 0.8362, 0.663, 0.6029], ["Ga", 0.8296, 0.1602, 0.6027], ["N", 0.1742, 0.6682, 0.5872], ["N", 0.3349, 0.9974, 0.5889], ["N", 0.1635, 0.1633, 0.5871], ["N", 0.3353, 0.4977, 0.5887], ["N", 0.5012, 0.8288, 0.5881], ["N", 0.4981, 0.326, 0.5895], ["N", 0.6696, 0.6642, 0.5897], ["N", 0.8316, 0.9959, 0.5892], ["N", 0.664, 0.1595, 0.5886], ["N", 0.8279, 0.4944, 0.5882], ["N", 0.9989, 0.8313, 0.5886], ["N", 0.9967, 0.3274, 0.5893], ["Ga", 0.169, 0.6677, 0.5458], ["Ga", 0.3339, 0.9999, 0.5466], ["Ga", 0.1663, 0.1667, 0.5461], ["Ga", 0.3335, 0.4998, 0.5469], ["Ga", 0.4998, 0.8324, 0.5464], ["Ga", 0.4996, 0.3326, 0.547], ["Ga", 0.6671, 0.6662, 0.5471], ["Ga", 0.8332, 0.9996, 0.5466], ["Ga", 0.6663, 0.1656, 0.5466], ["Ga", 0.8319, 0.4995, 0.5462], ["Ga", 0.9996, 0.8332, 0.5465], ["Ga", 1.0, 0.3317, 0.5468], ["N", 0.0, 0.5, 0.533], ["N", 0.1667, 0.8333, 0.533], ["N", 0.0, 0.0, 0.533], ["N", 0.1667, 0.3333, 0.533], ["N", 0.3333, 0.6667, 0.533], ["N", 0.3333, 0.1667, 0.533], ["N", 0.5, 0.5, 0.533], ["N", 0.6667, 0.8333, 0.533], ["N", 0.5, 0.0, 0.533], ["N", 0.6667, 0.3333, 0.533], ["N", 0.8333, 0.6667, 0.533], ["N", 0.8333, 0.1667, 0.533], ["Ga", 0.0, 0.5, 0.4909], ["Ga", 0.1667, 0.8333, 0.4909], ["Ga", 0.0, 0.0, 0.4909], ["Ga", 0.1667, 0.3333, 0.4909], ["Ga", 0.3333, 0.6667, 0.4909], ["Ga", 0.3333, 0.1667, 0.4909], ["Ga", 0.5, 0.5, 0.4909], ["Ga", 0.6667, 0.8333, 0.4909], ["Ga", 0.5, 0.0, 0.4909], ["Ga", 0.6667, 0.3333, 0.4909], ["Ga", 0.8333, 0.6667, 0.4909], ["Ga", 0.8333, 0.1667, 0.4909], ["N", 0.1667, 0.6667, 0.4772], ["N", 0.3333, 1.0, 0.4772], ["N", 0.1667, 0.1667, 0.4772], ["N", 0.3333, 0.5, 0.4772], ["N", 0.5, 0.8333, 0.4772], ["N", 0.5, 0.3333, 0.4772], ["N", 0.6667, 0.6667, 0.4772], ["N", 0.8333, 1.0, 0.4772], ["N", 0.6667, 0.1667, 0.4772], ["N", 0.8333, 0.5, 0.4772], ["N", 0.0, 0.8333, 0.4772], ["N", 1.0, 0.3333, 0.4772], ["Ga", 0.1667, 0.6667, 0.4352], ["Ga", 0.3333, 1.0, 0.4352], ["Ga", 0.1667, 0.1667, 0.4352], ["Ga", 0.3333, 0.5, 0.4352], ["Ga", 0.5, 0.8333, 0.4352], ["Ga", 0.5, 0.3333, 0.4352], ["Ga", 0.6667, 0.6667, 0.4352], ["Ga", 0.8333, 1.0, 0.4352], ["Ga", 0.6667, 0.1667, 0.4352], ["Ga", 0.8333, 0.5, 0.4352], ["Ga", 0.0, 0.8333, 0.4352], ["Ga", 1.0, 0.3333, 0.4352], ["N", 0.0, 0.5, 0.4214], ["N", 0.1667, 0.8333, 0.4214], ["N", 0.0, 0.0, 0.4214], ["N", 0.1667, 0.3333, 0.4214], ["N", 0.3333, 0.6667, 0.4214], ["N", 0.3333, 0.1667, 0.4214], ["N", 0.5, 0.5, 0.4214], ["N", 0.6667, 0.8333, 0.4214], ["N", 0.5, 0.0, 0.4214], ["N", 0.6667, 0.3333, 0.4214], ["N", 0.8333, 0.6667, 0.4214], ["N", 0.8333, 0.1667, 0.4214], ["Ga", 0.0, 0.5, 0.3794], ["Ga", 0.1667, 0.8333, 0.3794], ["Ga", 0.0, 0.0, 0.3794], ["Ga", 0.1667, 0.3333, 0.3794], ["Ga", 0.3333, 0.6667, 0.3794], ["Ga", 0.3333, 0.1667, 0.3794], ["Ga", 0.5, 0.5, 0.3794], ["Ga", 0.6667, 0.8333, 0.3794], ["Ga", 0.5, 0.0, 0.3794], ["Ga", 0.6667, 0.3333, 0.3794], ["Ga", 0.8333, 0.6667, 0.3794], ["Ga", 0.8333, 0.1667, 0.3794], ["N", 0.1667, 0.6667, 0.3657], ["N", 0.3333, 1.0, 0.3657], ["N", 0.1667, 0.1667, 0.3657], ["N", 0.3333, 0.5, 0.3657], ["N", 0.5, 0.8333, 0.3657], ["N", 0.5, 0.3333, 0.3657], ["N", 0.6667, 0.6667, 0.3657], ["N", 0.8333, 1.0, 0.3657], ["N", 0.6667, 0.1667, 0.3657], ["N", 0.8333, 0.5, 0.3657], ["N", 0.0, 0.8333, 0.3657], ["N", 1.0, 0.3333, 0.3657], ["H", 0.3333, 1.0, 0.3438], ["H", 0.1667, 0.1667, 0.3438], ["H", 0.3333, 0.5, 0.3438], ["H", 0.5, 0.8333, 0.3438], ["H", 0.6667, 0.6667, 0.3438], ["H", 0.6667, 0.1667, 0.3438], ["H", 0.8333, 0.5, 0.3438], ["H", 0.0, 0.8333, 0.3438], ["H", 1.0, 0.3333, 0.3438], ["Ga", 0.0038, 0.4993, 0.0006], ["Ga", 0.1672, 0.8355, 0.0012], ["Ga", 0.9998, 0.9974, 0.0033], ["Ga", 0.1687, 0.3263, 0.9951], ["Ga", 0.3358, 0.6688, 0.9975], ["Ga", 0.334, 0.1642, 0.0035], ["Ga", 0.4979, 0.5016, 0.999], ["Ga", 0.6677, 0.8343, 0.9999], ["Ga", 0.5008, 0.9969, 0.9993], ["Ga", 0.6596, 0.3301, 0.0025], ["Ga", 0.8308, 0.6593, 0.9991], ["Ga", 0.834, 0.172, 0.999], ["N", 0.1669, 0.6682, 0.0129], ["N", 0.3346, 0.997, 0.0151], ["N", 0.1667, 0.1666, 0.0143], ["N", 0.3272, 0.4964, 0.0116], ["N", 0.5003, 0.8312, 0.0142], ["N", 0.4959, 0.3353, 0.015], ["N", 0.6676, 0.6654, 0.0131], ["N", 0.8358, 0.0055, 0.0134], ["N", 0.6675, 0.1669, 0.0137], ["N", 0.8336, 0.4945, 0.0138], ["N", 0.9956, 0.8268, 0.0141], ["N", 0.0061, 0.3323, 0.0123], ["Ga", 0.1676, 0.667, 0.0553], ["Ga", 0.334, 0.9991, 0.0564], ["Ga", 0.1669, 0.1683, 0.0561], ["Ga", 0.3317, 0.4993, 0.0543], ["Ga", 0.4997, 0.8327, 0.0554], ["Ga", 0.4995, 0.3345, 0.0565], ["Ga", 0.6667, 0.6665, 0.0552], ["Ga", 0.8328, 0.0008, 0.0557], ["Ga", 0.6669, 0.166, 0.0557], ["Ga", 0.8339, 0.4997, 0.0558], ["Ga", 0.9992, 0.8315, 0.0561], ["Ga", 0.0016, 0.3327, 0.0549], ["N", 0.0, 0.5, 0.0695], ["N", 0.1667, 0.8333, 0.0695], ["N", 0.0, 0.0, 0.0695], ["N", 0.1667, 0.3333, 0.0695], ["N", 0.3333, 0.6667, 0.0695], ["N", 0.3333, 0.1667, 0.0695], ["N", 0.5, 0.5, 0.0695], ["N", 0.6667, 0.8333, 0.0695], ["N", 0.5, 0.0, 0.0695], ["N", 0.6667, 0.3333, 0.0695], ["N", 0.8333, 0.6667, 0.0695], ["N", 0.8333, 0.1667, 0.0695], ["Ga", 0.0, 0.5, 0.1115], ["Ga", 0.1667, 0.8333, 0.1115], ["Ga", 0.0, 0.0, 0.1115], ["Ga", 0.1667, 0.3333, 0.1115], ["Ga", 0.3333, 0.6667, 0.1115], ["Ga", 0.3333, 0.1667, 0.1115], ["Ga", 0.5, 0.5, 0.1115], ["Ga", 0.6667, 0.8333, 0.1115], ["Ga", 0.5, 0.0, 0.1115], ["Ga", 0.6667, 0.3333, 0.1115], ["Ga", 0.8333, 0.6667, 0.1115], ["Ga", 0.8333, 0.1667, 0.1115], ["N", 0.1667, 0.6667, 0.1253], ["N", 0.3333, 1.0, 0.1253], ["N", 0.1667, 0.1667, 0.1253], ["N", 0.3333, 0.5, 0.1253], ["N", 0.5, 0.8333, 0.1253], ["N", 0.5, 0.3333, 0.1253], ["N", 0.6667, 0.6667, 0.1253], ["N", 0.8333, 1.0, 0.1253], ["N", 0.6667, 0.1667, 0.1253], ["N", 0.8333, 0.5, 0.1253], ["N", 0.0, 0.8333, 0.1253], ["N", 1.0, 0.3333, 0.1253], ["Ga", 0.1667, 0.6667, 0.1673], ["Ga", 0.3333, 1.0, 0.1673], ["Ga", 0.1667, 0.1667, 0.1673], ["Ga", 0.3333, 0.5, 0.1673], ["Ga", 0.5, 0.8333, 0.1673], ["Ga", 0.5, 0.3333, 0.1673], ["Ga", 0.6667, 0.6667, 0.1673], ["Ga", 0.8333, 1.0, 0.1673], ["Ga", 0.6667, 0.1667, 0.1673], ["Ga", 0.8333, 0.5, 0.1673], ["Ga", 0.0, 0.8333, 0.1673], ["Ga", 1.0, 0.3333, 0.1673], ["N", 0.0, 0.5, 0.1811], ["N", 0.1667, 0.8333, 0.1811], ["N", 0.0, 0.0, 0.1811], ["N", 0.1667, 0.3333, 0.1811], ["N", 0.3333, 0.6667, 0.1811], ["N", 0.3333, 0.1667, 0.1811], ["N", 0.5, 0.5, 0.1811], ["N", 0.6667, 0.8333, 0.1811], ["N", 0.5, 0.0, 0.1811], ["N", 0.6667, 0.3333, 0.1811], ["N", 0.8333, 0.6667, 0.1811], ["N", 0.8333, 0.1667, 0.1811], ["Ga", 0.0, 0.5, 0.2231], ["Ga", 0.1667, 0.8333, 0.2231], ["Ga", 0.0, 0.0, 0.2231], ["Ga", 0.1667, 0.3333, 0.2231], ["Ga", 0.3333, 0.6667, 0.2231], ["Ga", 0.3333, 0.1667, 0.2231], ["Ga", 0.5, 0.5, 0.2231], ["Ga", 0.6667, 0.8333, 0.2231], ["Ga", 0.5, 0.0, 0.2231], ["Ga", 0.6667, 0.3333, 0.2231], ["Ga", 0.8333, 0.6667, 0.2231], ["Ga", 0.8333, 0.1667, 0.2231], ["N", 0.1667, 0.6667, 0.2368], ["N", 0.3333, 1.0, 0.2368], ["N", 0.1667, 0.1667, 0.2368], ["N", 0.3333, 0.5, 0.2368], ["N", 0.5, 0.8333, 0.2368], ["N", 0.5, 0.3333, 0.2368], ["N", 0.6667, 0.6667, 0.2368], ["N", 0.8333, 1.0, 0.2368], ["N", 0.6667, 0.1667, 0.2368], ["N", 0.8333, 0.5, 0.2368], ["N", 0.0, 0.8333, 0.2368], ["N", 1.0, 0.3333, 0.2368], ["H", 0.3333, 1.0, 0.2587], ["H", 0.1667, 0.1667, 0.2587], ["H", 0.3333, 0.5, 0.2587], ["H", 0.5, 0.8333, 0.2587], ["H", 0.6667, 0.6667, 0.2587], ["H", 0.6667, 0.1667, 0.2587], ["H", 0.8333, 0.5, 0.2587], ["H", 0.0, 0.8333, 0.2587], ["H", 1.0, 0.3333, 0.2587], ["Si", 0.0168, 0.3649, 0.6895], ["N", 0.186, 0.3261, 0.6425], ["O", 0.1037, 0.2194, 0.8953], ["O", 0.7655, 0.5322, 0.7837], ["O", 0.2314, 0.7831, 0.9065], ["O", 0.4446, 0.1138, 0.9021], ["O", 0.6013, 0.9298, 0.8014], ["O", 0.6845, 0.8651, 0.9619], ["Mg", 0.4175, 0.9445, 0.7104], ["O", 0.9842, 0.0348, 0.7427], ["Si", 0.9819, 0.2551, 0.8855], ["Si", 0.6897, 0.1829, 0.7286], ["O", 0.3457, 0.0619, 0.6971], ["Si", 0.4932, 0.5037, 0.9264], ["O", 0.6595, 0.287, 0.6429], ["Si", 0.1629, 0.0022, 0.9512], ["Si", 0.743, 0.9579, 0.8879], ["O", 0.9583, 0.191, 0.6967], ["N", 0.7387, 0.3355, 0.7452], ["N", 0.825, 0.1248, 0.8769], ["O", 0.0681, 0.6616, 0.6837], ["O", 0.6374, 0.674, 0.8008], ["Si", 0.1614, 0.1734, 0.6524], ["Si", 0.2981, 0.1735, 0.7075], ["O", 0.76, 0.8492, 0.6998], ["Mg", 0.0123, 0.2819, 0.7909], ["O", 0.5975, 0.9237, 0.9051], ["Si", 0.7488, 0.2306, 0.6612], ["O", 0.3602, 0.3583, 0.9144], ["O", 0.6829, 0.8693, 0.8583], ["Mg", 0.2874, 0.2699, 0.8173], ["O", 0.1162, 0.4692, 0.8129], ["Mg", 0.5429, 0.3491, 0.6642], ["O", 0.0171, 0.9914, 0.963], ["O", 0.0039, 0.4921, 0.77], ["Si", 0.7252, 0.4646, 0.944], ["Si", 0.2362, 0.779, 0.8728], ["O", 0.6752, 0.1728, 0.6927], ["O", 0.5396, 0.0634, 0.7417], ["O", 0.7783, 0.1205, 0.6429], ["Mg", 0.1089, 0.835, 0.8174], ["O", 0.0009, 0.3606, 0.9118], ["O", 0.3113, 0.127, 0.9643], ["O", 0.275, 0.5651, 0.7674], ["O", 0.1397, 0.8255, 0.6404], ["O", 0.2553, 0.1563, 0.7419], ["O", 0.1529, 0.6195, 0.8612], ["O", 0.8313, 0.8045, 0.7688], ["O", 0.1269, 0.1787, 0.792], ["N", 0.937, 0.6445, 0.7344], ["Mg", 0.6866, 0.8569, 0.7774], ["Mg", 0.5945, 0.3803, 0.768], ["Si", 0.124, 0.0801, 0.7652], ["N", 0.509, 0.6112, 0.6951], ["O", 0.6559, 0.8303, 0.6439], ["Mg", 0.2824, 0.066, 0.8804], ["O", 0.9803, 0.4296, 0.7179], ["O", 0.1594, 0.2801, 0.9544], ["Mg", 0.4939, 0.724, 0.8732], ["O", 0.0198, 0.5529, 0.6348], ["Si", 0.1613, 0.5872, 0.7869], ["Si", 0.2015, 0.244, 0.9236], ["Si", 0.476, 0.1447, 0.8231], ["O", 0.2355, 0.8048, 0.7281], ["O", 0.7863, 0.1085, 0.7382], ["Si", 0.9008, 0.4824, 0.7418], ["Mg", 0.3443, 0.4856, 0.6665], ["Mg", 0.4599, 0.5751, 0.7682], ["O", 0.8202, 0.6112, 0.9604], ["O", 0.5198, 0.8528, 0.6899], ["O", 0.5876, 0.2626, 0.8005], ["O", 0.183, 0.4524, 0.6921], ["Mg", 0.7282, 0.0605, 0.8345], ["Mg", 0.5314, 0.029, 0.8828], ["Si", 0.542, 0.5461, 0.8252], ["Mg", 0.8388, 1.0, 0.667], ["O", 0.5113, 0.0108, 0.9608], ["O", 0.8648, 0.6726, 0.6443], ["Mg", 0.8914, 0.8144, 0.7288], ["O", 0.6396, 0.4973, 0.9195], ["O", 0.6737, 0.5038, 0.6919], ["Si", 0.9225, 0.3578, 0.9408], ["Mg", 0.2695, 0.8963, 0.7678], ["O", 0.0534, 0.8683, 0.7027], ["Mg", 0.6843, 0.6504, 0.6652], ["O", 0.8626, 0.6706, 0.8772], ["O", 0.128, 0.9481, 0.7786], ["O", 0.0056, 0.034, 0.6421], ["O", 0.4828, 0.5128, 0.9603], ["O", 0.0398, 0.349, 0.8569], ["Si", 0.5049, 0.8236, 0.6541], ["Mg", 0.7995, 0.3793, 0.8026], ["Si", 0.5352, 0.4825, 0.7094], ["O", 0.5275, 0.4948, 0.6417], ["Si", 0.014, 0.6719, 0.6521], ["O", 0.2801, 0.1321, 0.6404], ["O", 0.4458, 0.5776, 0.8448], ["O", 0.1804, 0.0774, 0.9194], ["O", 0.907, 0.3549, 0.6662], ["Mg", 0.1768, 0.6938, 0.9424], ["O", 0.4439, 0.4296, 0.8006], ["O", 0.8072, 0.3955, 0.9286], ["N", 0.8954, 0.4906, 0.8378], ["O", 0.3969, 0.8304, 0.8612], ["O", 0.8303, 0.9095, 0.9084], ["O", 0.6148, 0.3319, 0.9635], ["Si", 0.7932, 0.6834, 0.7918], ["Mg", 0.518, 0.8509, 0.9434], ["Si", 0.0417, 0.4859, 0.8438], ["O", 0.1542, 0.854, 0.9597], ["O", 0.3391, 0.7013, 0.9594], ["O", 0.3784, 0.6726, 0.6428], ["O", 0.3608, 0.1732, 0.8392], ["N", 0.4066, 0.3319, 0.6957], ["O", 0.485, 0.9487, 0.6415], ["Mg", 0.412, 0.8556, 0.8184], ["O", 0.6596, 0.5183, 0.8399], ["Mg", 0.8568, 0.0035, 0.9455], ["O", 0.5675, 0.1019, 0.8434], ["Si", 0.077, 0.7422, 0.7141], ["Si", 0.9491, 0.1557, 0.7317], ["Mg", 0.6183, 0.0976, 0.7833], ["Si", 0.8311, 0.5953, 0.8474], ["Si", 0.5908, 0.7691, 0.7098], ["O", 0.5339, 0.4831, 0.7442], ["O", 0.8181, 0.2049, 0.8019], ["O", 0.5325, 0.6408, 0.9075], ["Mg", 0.1743, 0.4758, 0.7334], ["Mg", 0.7493, 0.7052, 0.9028], ["O", 0.5679, 0.7698, 0.744], ["O", 0.8955, 0.729, 0.8206], ["O", 0.0275, 0.4961, 0.9602], ["O", 0.1577, 0.1273, 0.6864], ["Mg", 0.1866, 0.9634, 0.6706], ["O", 0.8619, 0.2055, 0.9577], ["O", 0.0609, 0.2882, 0.7492], ["N", 0.215, 0.7461, 0.7978], ["O", 0.191, 0.8845, 0.8571], ["Mg", 0.4825, 0.1482, 0.942], ["O", 0.4018, 0.0166, 0.7995]]}, "structure_after_r2scan": {"lattice_angstrom": [[9.567, 5.524, 0.0], [-9.567, 5.524, 0.0], [0.0, 0.0, 46.57]], "sites_fractional": [["Ga", 0.0058, 0.5075, 0.5998], ["Ga", 0.1707, 0.8376, 0.6011], ["Ga", 0.0037, 0.0063, 0.6022], ["Ga", 0.1706, 0.3406, 0.6039], ["Ga", 0.3395, 0.6694, 0.6032], ["Ga", 0.3296, 0.1676, 0.6017], ["Ga", 0.502, 0.5001, 0.6032], ["Ga", 0.669, 0.836, 0.6024], ["Ga", 0.5005, 0.9983, 0.6027], ["Ga", 0.667, 0.3307, 0.6023], ["Ga", 0.8389, 0.6692, 0.6028], ["Ga", 0.8317, 0.1667, 0.6036], ["N", 0.1783, 0.675, 0.5873], ["N", 0.3372, 0.0041, 0.5891], ["N", 0.1667, 0.1703, 0.5875], ["N", 0.338, 0.5043, 0.5887], ["N", 0.5042, 0.8349, 0.5882], ["N", 0.501, 0.3316, 0.5892], ["N", 0.6722, 0.6705, 0.5899], ["N", 0.8349, 0.0028, 0.5896], ["N", 0.6665, 0.1651, 0.5888], ["N", 0.8312, 0.4997, 0.5887], ["N", 0.0016, 0.8375, 0.5886], ["N", 0.9986, 0.3346, 0.5898], ["Ga", 0.1696, 0.6684, 0.5461], ["Ga", 0.3343, 0.0008, 0.5468], ["Ga", 0.1666, 0.1674, 0.5464], ["Ga", 0.3338, 0.5007, 0.5471], ["Ga", 0.5, 0.833, 0.5467], ["Ga", 0.5, 0.3331, 0.547], ["Ga", 0.6674, 0.6672, 0.5473], ["Ga", 0.8335, 0.0005, 0.547], ["Ga", 0.6666, 0.1662, 0.5469], ["Ga", 0.8324, 0.4999, 0.5466], ["Ga", 0.9999, 0.834, 0.5467], ["Ga", 0.0, 0.3328, 0.5472], ["N", 0.0, 0.5, 0.533], ["N", 0.1667, 0.8333, 0.533], ["N", 0.0, 0.0, 0.533], ["N", 0.1667, 0.3333, 0.533], ["N", 0.3333, 0.6667, 0.533], ["N", 0.3333, 0.1667, 0.533], ["N", 0.5, 0.5, 0.533], ["N", 0.6667, 0.8333, 0.533], ["N", 0.5, 0.0, 0.533], ["N", 0.6667, 0.3333, 0.533], ["N", 0.8333, 0.6667, 0.533], ["N", 0.8333, 0.1667, 0.533], ["Ga", 0.0, 0.5, 0.4909], ["Ga", 0.1667, 0.8333, 0.4909], ["Ga", 0.0, 0.0, 0.4909], ["Ga", 0.1667, 0.3333, 0.4909], ["Ga", 0.3333, 0.6667, 0.4909], ["Ga", 0.3333, 0.1667, 0.4909], ["Ga", 0.5, 0.5, 0.4909], ["Ga", 0.6667, 0.8333, 0.4909], ["Ga", 0.5, 0.0, 0.4909], ["Ga", 0.6667, 0.3333, 0.4909], ["Ga", 0.8333, 0.6667, 0.4909], ["Ga", 0.8333, 0.1667, 0.4909], ["N", 0.1667, 0.6667, 0.4772], ["N", 0.3333, 1.0, 0.4772], ["N", 0.1667, 0.1667, 0.4772], ["N", 0.3333, 0.5, 0.4772], ["N", 0.5, 0.8333, 0.4772], ["N", 0.5, 0.3333, 0.4772], ["N", 0.6667, 0.6667, 0.4772], ["N", 0.8333, 1.0, 0.4772], ["N", 0.6667, 0.1667, 0.4772], ["N", 0.8333, 0.5, 0.4772], ["N", 0.0, 0.8333, 0.4772], ["N", 1.0, 0.3333, 0.4772], ["Ga", 0.1667, 0.6667, 0.4352], ["Ga", 0.3333, 1.0, 0.4352], ["Ga", 0.1667, 0.1667, 0.4352], ["Ga", 0.3333, 0.5, 0.4352], ["Ga", 0.5, 0.8333, 0.4352], ["Ga", 0.5, 0.3333, 0.4352], ["Ga", 0.6667, 0.6667, 0.4352], ["Ga", 0.8333, 1.0, 0.4352], ["Ga", 0.6667, 0.1667, 0.4352], ["Ga", 0.8333, 0.5, 0.4352], ["Ga", 0.0, 0.8333, 0.4352], ["Ga", 1.0, 0.3333, 0.4352], ["N", 0.0, 0.5, 0.4214], ["N", 0.1667, 0.8333, 0.4214], ["N", 0.0, 0.0, 0.4214], ["N", 0.1667, 0.3333, 0.4214], ["N", 0.3333, 0.6667, 0.4214], ["N", 0.3333, 0.1667, 0.4214], ["N", 0.5, 0.5, 0.4214], ["N", 0.6667, 0.8333, 0.4214], ["N", 0.5, 0.0, 0.4214], ["N", 0.6667, 0.3333, 0.4214], ["N", 0.8333, 0.6667, 0.4214], ["N", 0.8333, 0.1667, 0.4214], ["Ga", 0.0, 0.5, 0.3794], ["Ga", 0.1667, 0.8333, 0.3794], ["Ga", 0.0, 0.0, 0.3794], ["Ga", 0.1667, 0.3333, 0.3794], ["Ga", 0.3333, 0.6667, 0.3794], ["Ga", 0.3333, 0.1667, 0.3794], ["Ga", 0.5, 0.5, 0.3794], ["Ga", 0.6667, 0.8333, 0.3794], ["Ga", 0.5, 0.0, 0.3794], ["Ga", 0.6667, 0.3333, 0.3794], ["Ga", 0.8333, 0.6667, 0.3794], ["Ga", 0.8333, 0.1667, 0.3794], ["N", 0.1667, 0.6667, 0.3657], ["N", 0.3333, 1.0, 0.3657], ["N", 0.1667, 0.1667, 0.3657], ["N", 0.3333, 0.5, 0.3657], ["N", 0.5, 0.8333, 0.3657], ["N", 0.5, 0.3333, 0.3657], ["N", 0.6667, 0.6667, 0.3657], ["N", 0.8333, 1.0, 0.3657], ["N", 0.6667, 0.1667, 0.3657], ["N", 0.8333, 0.5, 0.3657], ["N", 0.0, 0.8333, 0.3657], ["N", 1.0, 0.3333, 0.3657], ["H", 0.3333, 1.0, 0.3438], ["H", 0.1667, 0.1667, 0.3438], ["H", 0.3333, 0.5, 0.3438], ["H", 0.5, 0.8333, 0.3438], ["H", 0.6667, 0.6667, 0.3438], ["H", 0.6667, 0.1667, 0.3438], ["H", 0.8333, 0.5, 0.3438], ["H", 0.0, 0.8333, 0.3438], ["H", 1.0, 0.3333, 0.3438], ["Ga", 0.002, 0.4972, 0.9997], ["Ga", 0.165, 0.8349, 0.0008], ["Ga", 0.9977, 0.9967, 0.0034], ["Ga", 0.1662, 0.3255, 0.9949], ["Ga", 0.3339, 0.668, 0.9978], ["Ga", 0.3315, 0.1631, 0.0033], ["Ga", 0.4956, 0.5001, 0.9998], ["Ga", 0.664, 0.8324, 1.0], ["Ga", 0.4982, 0.995, 0.9989], ["Ga", 0.6581, 0.3301, 0.0017], ["Ga", 0.8291, 0.6585, 0.9994], ["Ga", 0.8312, 0.1716, 0.9995], ["N", 0.1637, 0.6668, 0.0127], ["N", 0.3321, 0.9959, 0.015], ["N", 0.165, 0.1664, 0.0142], ["N", 0.325, 0.4955, 0.012], ["N", 0.498, 0.8306, 0.0145], ["N", 0.4944, 0.3336, 0.015], ["N", 0.666, 0.6645, 0.0133], ["N", 0.8335, 0.0046, 0.0135], ["N", 0.6645, 0.1663, 0.0137], ["N", 0.8326, 0.4932, 0.0136], ["N", 0.9941, 0.8263, 0.0142], ["N", 0.0045, 0.3316, 0.0124], ["Ga", 0.1669, 0.6668, 0.0551], ["Ga", 0.3338, 0.9989, 0.0562], ["Ga", 0.1668, 0.1685, 0.0559], ["Ga", 0.3311, 0.499, 0.0544], ["Ga", 0.4993, 0.8329, 0.0555], ["Ga", 0.4994, 0.3342, 0.0564], ["Ga", 0.6666, 0.6666, 0.0553], ["Ga", 0.8325, 0.0008, 0.0556], ["Ga", 0.6662, 0.1661, 0.0555], ["Ga", 0.8338, 0.4993, 0.0556], ["Ga", 0.9991, 0.8315, 0.056], ["Ga", 0.0016, 0.333, 0.0548], ["N", 0.0, 0.5, 0.0695], ["N", 0.1667, 0.8333, 0.0695], ["N", 0.0, 0.0, 0.0695], ["N", 0.1667, 0.3333, 0.0695], ["N", 0.3333, 0.6667, 0.0695], ["N", 0.3333, 0.1667, 0.0695], ["N", 0.5, 0.5, 0.0695], ["N", 0.6667, 0.8333, 0.0695], ["N", 0.5, 0.0, 0.0695], ["N", 0.6667, 0.3333, 0.0695], ["N", 0.8333, 0.6667, 0.0695], ["N", 0.8333, 0.1667, 0.0695], ["Ga", 0.0, 0.5, 0.1115], ["Ga", 0.1667, 0.8333, 0.1115], ["Ga", 0.0, 0.0, 0.1115], ["Ga", 0.1667, 0.3333, 0.1115], ["Ga", 0.3333, 0.6667, 0.1115], ["Ga", 0.3333, 0.1667, 0.1115], ["Ga", 0.5, 0.5, 0.1115], ["Ga", 0.6667, 0.8333, 0.1115], ["Ga", 0.5, 0.0, 0.1115], ["Ga", 0.6667, 0.3333, 0.1115], ["Ga", 0.8333, 0.6667, 0.1115], ["Ga", 0.8333, 0.1667, 0.1115], ["N", 0.1667, 0.6667, 0.1253], ["N", 0.3333, 1.0, 0.1253], ["N", 0.1667, 0.1667, 0.1253], ["N", 0.3333, 0.5, 0.1253], ["N", 0.5, 0.8333, 0.1253], ["N", 0.5, 0.3333, 0.1253], ["N", 0.6667, 0.6667, 0.1253], ["N", 0.8333, 1.0, 0.1253], ["N", 0.6667, 0.1667, 0.1253], ["N", 0.8333, 0.5, 0.1253], ["N", 0.0, 0.8333, 0.1253], ["N", 1.0, 0.3333, 0.1253], ["Ga", 0.1667, 0.6667, 0.1673], ["Ga", 0.3333, 1.0, 0.1673], ["Ga", 0.1667, 0.1667, 0.1673], ["Ga", 0.3333, 0.5, 0.1673], ["Ga", 0.5, 0.8333, 0.1673], ["Ga", 0.5, 0.3333, 0.1673], ["Ga", 0.6667, 0.6667, 0.1673], ["Ga", 0.8333, 1.0, 0.1673], ["Ga", 0.6667, 0.1667, 0.1673], ["Ga", 0.8333, 0.5, 0.1673], ["Ga", 0.0, 0.8333, 0.1673], ["Ga", 1.0, 0.3333, 0.1673], ["N", 0.0, 0.5, 0.1811], ["N", 0.1667, 0.8333, 0.1811], ["N", 0.0, 0.0, 0.1811], ["N", 0.1667, 0.3333, 0.1811], ["N", 0.3333, 0.6667, 0.1811], ["N", 0.3333, 0.1667, 0.1811], ["N", 0.5, 0.5, 0.1811], ["N", 0.6667, 0.8333, 0.1811], ["N", 0.5, 0.0, 0.1811], ["N", 0.6667, 0.3333, 0.1811], ["N", 0.8333, 0.6667, 0.1811], ["N", 0.8333, 0.1667, 0.1811], ["Ga", 0.0, 0.5, 0.2231], ["Ga", 0.1667, 0.8333, 0.2231], ["Ga", 0.0, 0.0, 0.2231], ["Ga", 0.1667, 0.3333, 0.2231], ["Ga", 0.3333, 0.6667, 0.2231], ["Ga", 0.3333, 0.1667, 0.2231], ["Ga", 0.5, 0.5, 0.2231], ["Ga", 0.6667, 0.8333, 0.2231], ["Ga", 0.5, 0.0, 0.2231], ["Ga", 0.6667, 0.3333, 0.2231], ["Ga", 0.8333, 0.6667, 0.2231], ["Ga", 0.8333, 0.1667, 0.2231], ["N", 0.1667, 0.6667, 0.2368], ["N", 0.3333, 1.0, 0.2368], ["N", 0.1667, 0.1667, 0.2368], ["N", 0.3333, 0.5, 0.2368], ["N", 0.5, 0.8333, 0.2368], ["N", 0.5, 0.3333, 0.2368], ["N", 0.6667, 0.6667, 0.2368], ["N", 0.8333, 1.0, 0.2368], ["N", 0.6667, 0.1667, 0.2368], ["N", 0.8333, 0.5, 0.2368], ["N", 0.0, 0.8333, 0.2368], ["N", 1.0, 0.3333, 0.2368], ["H", 0.3333, 1.0, 0.2587], ["H", 0.1667, 0.1667, 0.2587], ["H", 0.3333, 0.5, 0.2587], ["H", 0.5, 0.8333, 0.2587], ["H", 0.6667, 0.6667, 0.2587], ["H", 0.6667, 0.1667, 0.2587], ["H", 0.8333, 0.5, 0.2587], ["H", 0.0, 0.8333, 0.2587], ["H", 1.0, 0.3333, 0.2587], ["Si", 0.0245, 0.3905, 0.69], ["N", 0.187, 0.3433, 0.6433], ["O", 0.1125, 0.2293, 0.893], ["O", 0.774, 0.5611, 0.7846], ["O", 0.2535, 0.7927, 0.9074], ["O", 0.4462, 0.1188, 0.9023], ["O", 0.6157, 0.9612, 0.8032], ["O", 0.676, 0.8637, 0.9623], ["Mg", 0.4286, 0.9719, 0.7111], ["O", 0.9976, 0.0668, 0.7453], ["Si", 0.9777, 0.2443, 0.8826], ["Si", 0.7011, 0.2113, 0.7294], ["O", 0.3611, 0.0967, 0.6971], ["Si", 0.4852, 0.5036, 0.9275], ["O", 0.6597, 0.2959, 0.6431], ["Si", 0.157, 0.0017, 0.9509], ["Si", 0.7449, 0.9471, 0.8876], ["O", 0.9699, 0.2188, 0.6977], ["N", 0.748, 0.3622, 0.7469], ["N", 0.8348, 0.1027, 0.8703], ["O", 0.0753, 0.6881, 0.6843], ["O", 0.6436, 0.697, 0.8036], ["Si", 0.1669, 0.192, 0.653], ["Si", 0.3016, 0.1997, 0.7083], ["O", 0.7764, 0.8917, 0.7032], ["Mg", 0.0257, 0.3063, 0.7917], ["O", 0.6166, 0.9478, 0.9057], ["Si", 0.7563, 0.2498, 0.6618], ["O", 0.3592, 0.3533, 0.9155], ["O", 0.6762, 0.8087, 0.867], ["Mg", 0.3038, 0.3208, 0.8224], ["O", 0.1276, 0.492, 0.8134], ["Mg", 0.5222, 0.3385, 0.6647], ["O", 0.0129, 0.9918, 0.9634], ["O", 0.0199, 0.5256, 0.7694], ["Si", 0.7221, 0.4699, 0.9433], ["Si", 0.2496, 0.7875, 0.8735], ["O", 0.6855, 0.1957, 0.6935], ["O", 0.5508, 0.0903, 0.742], ["O", 0.7865, 0.138, 0.6441], ["Mg", 0.1188, 0.8574, 0.8188], ["O", 0.9702, 0.3281, 0.9106], ["O", 0.3059, 0.1251, 0.9642], ["O", 0.2864, 0.5905, 0.7683], ["O", 0.1449, 0.8475, 0.6406], ["O", 0.2657, 0.1808, 0.7429], ["O", 0.1615, 0.6245, 0.8637], ["O", 0.838, 0.8329, 0.7711], ["O", 0.1488, 0.2157, 0.7936], ["N", 0.9429, 0.6724, 0.7348], ["Mg", 0.6892, 0.8794, 0.7782], ["Mg", 0.5984, 0.4058, 0.77], ["Si", 0.1394, 0.1123, 0.7674], ["N", 0.54, 0.6402, 0.6938], ["O", 0.6634, 0.8478, 0.6439], ["Mg", 0.2907, 0.0832, 0.8798], ["O", 0.9824, 0.4549, 0.7176], ["O", 0.1511, 0.2788, 0.9536], ["Mg", 0.4736, 0.695, 0.8723], ["O", 0.0366, 0.5773, 0.6352], ["Si", 0.1737, 0.6139, 0.7879], ["Si", 0.1972, 0.2437, 0.923], ["Si", 0.4837, 0.1712, 0.8236], ["O", 0.2433, 0.8318, 0.7285], ["O", 0.7978, 0.138, 0.7392], ["Si", 0.9077, 0.5103, 0.7421], ["Mg", 0.3499, 0.5012, 0.6685], ["Mg", 0.4673, 0.5928, 0.7672], ["O", 0.8177, 0.6115, 0.961], ["O", 0.5258, 0.8694, 0.6903], ["O", 0.6027, 0.289, 0.8023], ["O", 0.1907, 0.4833, 0.693], ["Mg", 0.7433, 0.1089, 0.8329], ["Mg", 0.5323, 0.033, 0.8833], ["Si", 0.553, 0.5547, 0.8245], ["Mg", 0.849, 0.0201, 0.6685], ["O", 0.5045, 0.0081, 0.9606], ["O", 0.8699, 0.6836, 0.6441], ["Mg", 0.9063, 0.8512, 0.7312], ["O", 0.6362, 0.5077, 0.9194], ["O", 0.6681, 0.4931, 0.6907], ["Si", 0.9121, 0.352, 0.9401], ["Mg", 0.2755, 0.921, 0.769], ["O", 0.0641, 0.8972, 0.7037], ["Mg", 0.6878, 0.6428, 0.664], ["O", 0.8745, 0.6787, 0.879], ["O", 0.1363, 0.9758, 0.7803], ["O", 0.0138, 0.0493, 0.6423], ["O", 0.4768, 0.5069, 0.9615], ["O", 0.0321, 0.3538, 0.856], ["Si", 0.5122, 0.8372, 0.6547], ["Mg", 0.8139, 0.41, 0.8009], ["Si", 0.5443, 0.5, 0.7088], ["O", 0.5281, 0.496, 0.6413], ["Si", 0.0226, 0.692, 0.6525], ["O", 0.2935, 0.1578, 0.6415], ["O", 0.427, 0.54, 0.844], ["O", 0.1749, 0.0777, 0.9193], ["O", 0.914, 0.3767, 0.6659], ["Mg", 0.1764, 0.6956, 0.942], ["O", 0.4664, 0.4448, 0.798], ["O", 0.8057, 0.4022, 0.9279], ["N", 0.9085, 0.5129, 0.8372], ["O", 0.4087, 0.8332, 0.8611], ["O", 0.839, 0.9167, 0.9102], ["O", 0.6133, 0.3345, 0.9628], ["Si", 0.8022, 0.7112, 0.7939], ["Mg", 0.5125, 0.8484, 0.9417], ["Si", 0.0485, 0.4998, 0.8442], ["O", 0.1487, 0.8531, 0.9594], ["O", 0.3352, 0.7014, 0.9601], ["O", 0.3867, 0.6851, 0.6433], ["O", 0.3689, 0.1995, 0.8399], ["N", 0.3978, 0.36, 0.696], ["O", 0.4882, 0.9597, 0.6417], ["Mg", 0.4241, 0.8883, 0.8195], ["O", 0.6715, 0.5373, 0.8412], ["Mg", 0.8483, 0.0029, 0.9462], ["O", 0.5667, 0.1174, 0.8444], ["Si", 0.0835, 0.7687, 0.7148], ["Si", 0.9604, 0.1846, 0.7328], ["Mg", 0.6267, 0.1258, 0.7833], ["Si", 0.8437, 0.6142, 0.8481], ["Si", 0.6066, 0.7944, 0.7101], ["O", 0.5473, 0.5067, 0.7433], ["O", 0.8311, 0.2378, 0.8007], ["O", 0.5026, 0.6359, 0.9101], ["Mg", 0.175, 0.5088, 0.7347], ["Mg", 0.7416, 0.713, 0.898], ["O", 0.5728, 0.7877, 0.7442], ["O", 0.9051, 0.7531, 0.8225], ["O", 0.0248, 0.49, 0.959], ["O", 0.1608, 0.145, 0.6868], ["Mg", 0.1968, 0.9857, 0.6714], ["O", 0.8509, 0.2047, 0.9587], ["O", 0.0714, 0.3193, 0.7499], ["N", 0.2268, 0.772, 0.7994], ["O", 0.2079, 0.8964, 0.8581], ["Mg", 0.4791, 0.1483, 0.942], ["O", 0.4118, 0.0455, 0.7994]]}, "definitions": "The barrier for holes is the channel's valence edge less the insulator's, and that for electrons is the insulator's conduction edge less the channel's. By our own rule, the glass's valence edge passes over one filled level for every 20 anions, which in oxides usually puts it 0.2 to 0.7 eV under the highest, and with nitrogen can put it further. Its conduction edge passes over up to as many empty levels that are spread over fewer than ten atoms.", "run_times": ["r²SCAN and HSE06 on the channel's crystal (4 atoms): 11 s on 16 vCPUs (Intel Xeon).", "melt, quench and vibrations of the glass with PET-MAD, 6 runs (126 atoms): 2,773 to 2,915 s each on 4 vCPUs (AMD EPYC).", "r²SCAN relaxation of the glass in the DFT code, 6 runs (126 atoms): 111 to 414 s each on 16 vCPUs (AMD EPYC).", "levels of the glass in the DFT code, once with HSE06 and twice with dielectric-dependent PBE0, 6 runs (126 atoms): 285 to 457 s each on 16 vCPUs (AMD EPYC).", "melt and quench of the insulator on the channel with PET-MAD, 10 runs (308 atoms): 1,350 to 2,013 s each on 16 vCPUs (AMD EPYC).", "r²SCAN relaxation of the stack in the DFT code, 10 runs (398 atoms): 383 to 1,468 s each on 16 vCPUs (Intel Xeon)."]}